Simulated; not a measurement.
{"formula": "Y2MoO6", "space_group": "P4_2/mnm", "property": "band gap under pressure", "method": {"name": "r²SCAN, from cells of slightly less and more volume with the shape and atoms relaxed, at 0 K", "program": "dft", "known_error": "In our tests of r²SCAN on nine mostly stiff crystals without moments, the gap's dE/d ln V was on average 1.0 eV from the measured one and its dE/dP 7 meV per GPa, though a soft crystal's error per GPa can be many times that."}, "notes": ["The remaining notes are on the crystal's structure and ground state.", "The gap in r²SCAN is typically 20 to 30% too narrow, by our tests."], "caution": "The crystal's structure or ground state is in some doubt; see the notes after the results.", "values": {"gap_slope_with_pressure_meV_per_GPa": 15.6, "gap_slope_with_log_volume_eV": -2.65, "least_direct_gap_slope_with_log_volume_eV": -2.65, "hydrostatic_bulk_modulus_GPa": 170}, "structure": {"cell": {"a": 4.953, "c": 9.892}, "sites": [["Y", "4e", 0, 0, 0.3319], ["Mo", "2a", 0, 0, 0], ["O", "4f", 0.2741, 0.2741, 0], ["O", "8j", 0.3159, 0.3159, 0.3553]], "relaxed_in": "r²SCAN", "starting_structure": "a calculated one from the Alexandria database"}, "ground_state": {"method": "r²SCAN", "program": "dft", "energy_above_hull_meV_per_atom": 127, "band_gap_eV": 2.31, "magnetic_order": "none"}, "notes_on_the_results": {"notes": ["With 2% less and more volume (steps of 0.02 in ln V), and the shape and atoms relaxed, the pressure changes by +3.56 and −3.25 GPa, which is a bulk modulus of 170 GPa. Each 1% of volume changes a by 0.39% and c by 0.21%.", "The r²SCAN gap changes by +54 meV when squeezed and by −52 meV when stretched, so dE/d ln V is −2.65 eV and dE/dP is 15.6 meV per GPa.", "The gap stays direct, so the least direct gap has nearly the same slope.", "The remaining notes are on the crystal's structure and ground state.", "The crystal lies 127 meV per atom above another structure of this formula, a measured one (COD 1533443) in space group C2/c."]}, "run_times": {"this_property": ["r²SCAN relaxation in a fixed cell, 5 runs (18 atoms, 192 k-points): from 9 s (1 step) to 15 s (5 steps) on 16 vCPUs (AMD EPYC), summing to 59 s.", "r²SCAN single point with band energies, 3 runs (18 atoms, 75 k-points): from 12 s to 13 s (both of those: bands at 22 k-points) on 4 vCPUs (AMD EPYC), summing to 37 s.", "Together these used 18 vCPU-minutes."]}}